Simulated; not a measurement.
{"material": "amorphous SiO₂/largely crystalline HfO₂ with an oxide layer of 50% Mo and 50% Ta", "family": "dipole layers between amorphous silica and largely crystalline hafnia", "design": {"dopant": "Mo", "codopant": "Ta", "share": 50}, "added_cations_1e14_per_cm2": {"Mo": 3.63, "Ta": 3.63}, "method": "Learned potentials made this structure. NEP89 quenched the two films, and PET-MAD relaxed them, and then, with every mass set to 25 u, melted the middle of the stack at 5000 K, held it at 3200 K for 4.5 ps, cooled it to 1400 K in 9 ps and then to 100 K, and relaxed it. r²SCAN at 500 eV (PAW, Γ point, dipole correction) then relaxed it for up to 12 steps, towards 0.12 eV/Å. Atoms tagged 0 stayed where the potentials put them, and those tagged 2 moved as one body. The undoped stacks' and crystalline oxides' values were calculated beforehand in the DFT code, with the same PAW files. A threshold shift is the vacuum step of a blank, which is the same stack with a layer of HfO₂, less this stack's.", "check_against_measurements": "This method missed its check: for six elements, differences between mean shifts were 0.32 V off, where 0.25 was allowed and predicting no change gives 0.44. That supports a large change's direction, and not its size. The other quantities are unchecked. No measured shift was compared for Mo.", "limits": "There is no silicon channel, gate metal or fixed charge, and the layer was put at the interface by hand. The potentials have no explicit long-range electrostatics. PET-MAD's energies favour large dipoles more than r²SCAN's do, so it probably exaggerates differences between layers. The slab's free faces can set its gap. The melt's height is fixed by an assumed volume for each oxide, which the added thickness mostly repeats.", "note": "This is one small glass. Its step scatters from glass to glass by 0.6 to 1.2 V, depending on the layer, so only the mean of many is a prediction. A state's shares are as the DFT code divides it among the atoms, and another division would give other shares.", "zero_of_the_shifts": "The blank only adds HfO₂ to HfO₂, which should shift nothing, yet its vacuum step lies 0.26 ± 0.05 V from that of the stack with no layer, for an unknown cause. So the zero of these shifts is unsure by about that much, and those from the blank were mostly more negative than the measured ones.", "threshold_shift_of_all_cells_V": {"mean": -0.344, "standard_error": 0.074, "cells": 125, "mean_from_the_stack_with_no_layer": -0.078}, "r2SCAN": {"vacuum_step_hafnia_less_silica_eV": -1.125, "slab_gap_eV": 2.312, "highest_filled_state_shares": {"O": 0.95, "Si": 0.0, "Hf": 0.05, "Ta": 0.0, "Mo": 0.0}, "lowest_empty_state_shares": {"O": 0.35, "Si": 0.0, "Hf": 0.04, "Ta": 0.01, "Mo": 0.6}, "threshold_shift_V": -0.736, "largest_force_left_eV_per_angstrom": 0.061, "dopants": {"Mo": {"effective_coordination_number": 4.0, "oxygen_bond_angstrom": 1.791, "share_of_its_oxygens_on_Si": 0.06, "share_of_its_oxygens_on_Hf": 0.44}, "Ta": {"effective_coordination_number": 4.4, "oxygen_bond_angstrom": 1.895, "share_of_its_oxygens_on_Si": 0.07, "share_of_its_oxygens_on_Hf": 0.4}}, "Si_O_Si_bridges": 47, "oxygens_on_one_Si": 2, "O_O_bonds": 0}, "structure_from_the_learned_potentials": {"cell_angstrom": [10.5, 10.5, 30.0], "elements": "O O O O Si O Si O O O O O Si O O Si Si Si O Si Si O O O Si O Si O O Si O O O Si O O O O O Si Si O O Si O O O O O Si Si O O O O O O Si Si O Si O O O Si Si O O Si O O Si O Hf Hf O O O O O O O O O O O O Hf O O Hf Hf O O O Hf Hf O O Hf O Hf Hf O Hf Hf Hf Hf O O Hf O Hf O O O O O O O O O O Hf O O O O Hf Hf Hf Hf O O O O Hf O Hf O O Hf O O O O O Ta O Ta O O O O O O Mo O O O O O O Mo Mo O Ta O O Ta O O O Mo", "tags": "010011110010000101000110111100010010000011101100100010111111000110101101212112222211122112221222111211121121112222121111211121222112122222212111111111111111111111111111111111", "positions_angstrom": [[7.958, 3.794, 7.483], [6.074, 8.498, 9.897], [5.118, 6.359, 5.183], [9.864, 5.05, 5.932], [2.877, 9.768, 9.333], [0.788, 2.854, 9.618], [3.399, 4.641, 10.757], [6.285, 10.129, 11.901], [9.252, 0.925, 7.634], [0.346, 1.408, 5.501], [4.8, 4.166, 11.418], [6.62, 9.999, 7.497], [1.799, 3.466, 8.445], [5.679, 4.941, 7.271], [5.818, 0.955, 5.324], [0.224, 7.72, 11.838], [1.825, 1.175, 6.179], [5.99, 8.566, 11.534], [1.164, 7.209, 6.39], [4.845, 2.131, 5.874], [5.746, 4.946, 5.639], [6.466, 3.704, 9.535], [6.678, 2.282, 11.667], [1.703, 10.051, 6.184], [0.902, 1.348, 10.21], [2.662, 10.029, 18.92], [8.071, 6.383, 11.595], [7.36, 4.923, 11.748], [5.318, 7.782, 7.512], [0.31, 5.913, 6.964], [3.46, 8.271, 5.838], [2.206, 4.33, 11.818], [8.858, 8.914, 8.663], [5.643, 9.071, 8.446], [2.818, 8.936, 10.685], [2.117, 8.838, 8.263], [7.311, 4.863, 5.174], [4.976, 3.59, 5.122], [1.847, 2.175, 7.467], [2.095, 8.552, 6.664], [9.397, 7.49, 9.222], [10.39, 9.22, 12.329], [7.68, 0.564, 9.837], [9.296, 1.217, 6.004], [9.557, 6.642, 12.288], [3.119, 3.926, 9.303], [4.357, 10.012, 8.764], [9.771, 6.56, 7.989], [8.266, 6.653, 10.009], [6.4, 3.652, 7.955], [5.002, 7.804, 5.912], [8.697, 2.614, 5.428], [0.168, 7.707, 10.21], [8.28, 0.032, 5.455], [10.254, 0.284, 9.813], [8.669, 0.709, 12.276], [3.428, 6.263, 10.566], [8.93, 0.026, 8.934], [7.309, 0.811, 11.418], [1.756, 7.31, 12.298], [6.719, 10.214, 5.859], [3.318, 1.574, 5.601], [5.481, 2.404, 7.384], [0.798, 1.254, 11.829], [10.192, 0.312, 12.564], [8.514, 4.124, 5.986], [2.294, 0.723, 9.676], [6.064, 8.851, 5.235], [6.353, 3.781, 11.138], [7.111, 7.572, 12.143], [1.253, 4.799, 7.696], [3.156, 7.584, 11.467], [6.27, 2.331, 23.054], [8.972, 9.176, 20.697], [7.735, 2.329, 24.447], [0.056, 9.309, 19.301], [3.49, 2.286, 16.443], [1.017, 5.832, 23.057], [1.017, 9.336, 23.054], [1.02, 2.334, 23.064], [8.993, 9.344, 22.856], [3.781, 7.585, 24.813], [7.416, 5.992, 19.253], [5.259, 3.843, 17.605], [10.102, 5.796, 19.267], [6.587, 4.077, 24.876], [3.744, 9.346, 22.857], [0.907, 0.644, 19.652], [7.64, 0.323, 20.563], [3.779, 4.083, 24.824], [5.157, 7.58, 23.347], [7.74, 5.828, 24.446], [5.281, 9.45, 19.53], [1.342, 7.584, 24.866], [8.995, 2.332, 22.864], [5.151, 0.582, 23.346], [6.277, 4.336, 19.326], [9.181, 9.724, 16.433], [4.976, 3.703, 14.679], [10.401, 0.584, 23.349], [1.248, 7.398, 17.292], [6.22, 7.564, 19.726], [3.61, 9.459, 20.768], [6.592, 7.579, 24.872], [3.476, 5.783, 20.705], [7.901, 8.271, 16.966], [7.74, 9.333, 24.443], [3.529, 2.295, 20.718], [2.288, 0.609, 21.139], [2.45, 7.739, 20.57], [2.489, 5.832, 24.443], [6.267, 9.331, 23.057], [2.488, 2.333, 24.451], [9.027, 4.083, 24.82], [4.89, 3.955, 20.963], [1.335, 0.581, 24.875], [1.45, 0.382, 16.818], [2.36, 3.983, 20.99], [4.841, 7.63, 21.268], [10.147, 4.042, 21.181], [9.026, 0.581, 24.821], [10.222, 7.521, 21.168], [7.662, 4.133, 20.936], [8.778, 5.848, 20.792], [6.584, 0.582, 24.872], [6.872, 0.235, 17.72], [3.777, 0.584, 24.82], [1.339, 4.085, 24.878], [10.404, 7.584, 23.344], [8.649, 2.332, 20.767], [0.918, 7.358, 19.303], [10.403, 4.081, 23.352], [4.559, 1.426, 18.824], [8.994, 5.834, 22.86], [9.031, 7.585, 24.813], [3.747, 5.829, 22.86], [2.488, 9.336, 24.441], [3.744, 2.336, 22.865], [5.152, 4.078, 23.351], [0.784, 5.663, 14.385], [6.268, 5.827, 23.061], [0.872, 4.002, 19.479], [4.885, 0.7, 21.244], [10.065, 0.538, 21.235], [7.645, 7.611, 21.208], [5.146, 5.981, 15.989], [10.455, 0.57, 14.154], [1.769, 6.76, 15.626], [6.834, 2.321, 19.578], [3.331, 0.615, 17.414], [4.924, 5.954, 19.352], [3.304, 7.646, 15.1], [2.119, 5.647, 19.193], [8.853, 6.568, 16.704], [1.606, 2.943, 14.28], [4.222, 9.799, 16.539], [1.005, 4.154, 13.271], [0.272, 4.16, 17.387], [8.901, 4.062, 15.329], [10.016, 3.652, 12.668], [5.957, 7.877, 17.655], [0.771, 8.404, 14.918], [2.739, 5.146, 16.136], [4.231, 4.01, 16.149], [6.255, 0.572, 19.26], [10.045, 2.227, 19.332], [5.073, 7.788, 15.982], [2.127, 2.274, 19.087], [7.998, 8.631, 18.95], [0.285, 10.007, 15.626], [6.689, 8.323, 15.267], [4.579, 7.999, 12.169], [7.946, 3.932, 17.899], [9.141, 4.704, 16.867]]}, "structure_after_r2SCAN": {"cell_angstrom": [10.5, 10.5, 30.0], "elements": "O O O O Si O Si O O O O O Si O O Si Si Si O Si Si O O O Si O Si O O Si O O O Si O O O O O Si Si O O Si O O O O O Si Si O O O O O O Si Si O Si O O O Si Si O O Si O O Si O Hf Hf O O O O O O O O O O O O Hf O O Hf Hf O O O Hf Hf O O Hf O Hf Hf O Hf Hf Hf Hf O O Hf O Hf O O O O O O O O O O Hf O O O O Hf Hf Hf Hf O O O O Hf O Hf O O Hf O O O O O Ta O Ta O O O O O O Mo O O O O O O Mo Mo O Ta O O Ta O O O Mo", "tags": "010011110010000101000110111100010010000011101100100010111111000110101101212112222211122112221222111211121121112222121111211121222112122222212111111111111111111111111111111111", "positions_angstrom": [[7.958, 3.794, 7.483], [6.085, 8.503, 9.896], [5.118, 6.359, 5.183], [9.864, 5.05, 5.932], [2.883, 9.757, 9.343], [0.809, 2.832, 9.638], [3.428, 4.608, 10.758], [6.326, 10.112, 11.918], [9.252, 0.925, 7.634], [0.346, 1.408, 5.501], [4.826, 4.118, 11.411], [6.62, 9.999, 7.497], [1.799, 3.466, 8.445], [5.679, 4.941, 7.271], [5.818, 0.955, 5.324], [0.25, 7.667, 11.843], [1.825, 1.175, 6.179], [6.015, 8.558, 11.534], [1.164, 7.209, 6.39], [4.845, 2.131, 5.874], [5.746, 4.946, 5.639], [6.481, 3.678, 9.534], [6.746, 2.266, 11.685], [1.703, 10.051, 6.184], [0.922, 1.323, 10.245], [2.91, 9.594, 19.098], [8.089, 6.364, 11.599], [7.377, 4.906, 11.744], [5.318, 7.782, 7.512], [0.31, 5.913, 6.964], [3.46, 8.271, 5.838], [2.248, 4.282, 11.827], [8.858, 8.914, 8.663], [5.643, 9.071, 8.446], [2.828, 8.898, 10.676], [2.117, 8.838, 8.263], [7.311, 4.863, 5.174], [4.976, 3.59, 5.122], [1.847, 2.175, 7.467], [2.095, 8.552, 6.664], [9.401, 7.49, 9.225], [10.419, 9.151, 12.372], [7.737, 0.557, 9.878], [9.296, 1.217, 6.004], [9.579, 6.592, 12.291], [3.126, 3.918, 9.297], [4.357, 10.012, 8.764], [9.771, 6.56, 7.989], [8.274, 6.652, 10.016], [6.4, 3.652, 7.955], [5.002, 7.804, 5.912], [8.697, 2.614, 5.428], [0.173, 7.69, 10.215], [8.28, 0.032, 5.455], [10.305, 0.256, 9.79], [8.717, 0.653, 12.344], [3.465, 6.229, 10.572], [8.96, 0.023, 8.942], [7.371, 0.788, 11.462], [1.784, 7.264, 12.293], [6.719, 10.214, 5.859], [3.318, 1.574, 5.601], [5.481, 2.404, 7.384], [0.806, 1.186, 11.867], [10.237, 0.237, 12.663], [8.514, 4.124, 5.986], [2.323, 0.714, 9.712], [6.064, 8.851, 5.235], [6.386, 3.75, 11.138], [7.136, 7.561, 12.144], [1.253, 4.799, 7.696], [3.181, 7.554, 11.464], [6.484, 1.806, 23.248], [9.201, 8.664, 20.898], [7.948, 1.803, 24.64], [0.301, 8.802, 19.503], [3.676, 1.966, 16.659], [1.231, 5.306, 23.251], [1.231, 8.81, 23.248], [1.234, 1.809, 23.258], [9.206, 8.819, 23.05], [3.995, 7.06, 25.007], [7.624, 5.488, 19.46], [5.51, 3.489, 17.707], [10.302, 5.284, 19.441], [6.801, 3.551, 25.07], [3.958, 8.82, 23.051], [1.132, 0.134, 19.846], [7.84, -0.188, 20.786], [3.993, 3.558, 25.017], [5.371, 7.054, 23.541], [7.953, 5.303, 24.639], [5.484, 8.945, 19.742], [1.556, 7.058, 25.06], [9.209, 1.807, 23.058], [5.365, 0.056, 23.54], [6.507, 3.825, 19.479], [9.404, 9.372, 16.598], [5.147, 3.314, 14.82], [10.615, 0.059, 23.542], [1.498, 6.951, 17.476], [6.437, 7.057, 19.922], [3.806, 8.945, 20.955], [6.806, 7.054, 25.066], [3.7, 5.281, 20.893], [8.131, 7.924, 17.169], [7.953, 8.808, 24.637], [3.748, 1.796, 20.92], [2.501, 0.098, 21.342], [2.664, 7.238, 20.739], [2.703, 5.306, 24.637], [6.48, 8.805, 23.251], [2.702, 1.807, 24.645], [9.241, 3.558, 25.014], [5.11, 3.43, 21.133], [1.549, 0.056, 25.069], [1.636, 0.048, 16.994], [2.573, 3.473, 21.179], [5.045, 7.108, 21.461], [10.364, 3.522, 21.366], [9.24, 0.055, 25.015], [10.44, 7.001, 21.352], [7.879, 3.624, 21.125], [8.985, 5.337, 20.986], [6.798, 0.056, 25.066], [7.087, -0.35, 17.985], [3.991, 0.059, 25.013], [1.552, 3.56, 25.072], [10.618, 7.059, 23.538], [8.882, 1.832, 20.954], [1.128, 6.844, 19.479], [10.617, 3.555, 23.546], [4.813, 1.002, 19.016], [9.208, 5.309, 23.054], [9.245, 7.06, 25.007], [3.96, 5.304, 23.054], [2.702, 8.811, 24.635], [3.958, 1.811, 23.059], [5.365, 3.552, 23.545], [0.959, 5.512, 14.439], [6.482, 5.302, 23.255], [1.094, 3.494, 19.662], [5.113, 0.199, 21.42], [10.28, 0.027, 21.42], [7.856, 7.104, 21.412], [5.327, 5.623, 16.115], [10.536, 0.386, 14.26], [1.982, 6.482, 15.754], [7.11, 1.819, 19.728], [3.522, 0.275, 17.612], [5.143, 5.449, 19.548], [3.539, 7.337, 15.262], [2.336, 5.144, 19.385], [9.105, 6.219, 16.958], [1.719, 2.768, 14.24], [4.443, 9.471, 16.739], [1.092, 4.021, 13.302], [0.525, 3.702, 17.58], [9.193, 3.785, 15.53], [10.071, 3.564, 12.743], [6.183, 7.427, 17.854], [1.043, 8.215, 15.109], [2.918, 4.806, 16.164], [4.429, 3.688, 16.284], [6.454, 0.074, 19.508], [10.274, 1.716, 19.514], [5.299, 7.441, 16.182], [2.363, 1.767, 19.27], [8.25, 8.116, 19.168], [0.449, 9.804, 15.737], [6.905, 7.969, 15.461], [4.601, 7.99, 12.156], [8.208, 3.49, 18.069], [9.409, 4.341, 17.104]]}, "run_times": ["melt and quench of 2 cells with the learned potential PET-MAD, 64 runs (174 atoms): 3,138 to 5,772 s each on 4 vCPUs (AMD EPYC, Intel Xeon).", "r²SCAN relaxation, 128 runs (174 atoms): 139 to 947 s each on 16 vCPUs (AMD EPYC, Intel Xeon).", "HSE06 single point, 4 runs (174 atoms): 534 to 1,585 s each on 16 vCPUs (AMD EPYC, Intel Xeon)."]}